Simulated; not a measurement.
{"formula": "NaAlGe", "space_group": "P4/nmm", "property": "relaxed structure and ground state", "method": {"name": "vdW-DF2", "program": "VASP 6.6.1", "in_general": "The crystal is relaxed with density functional theory in VASP, a plane-wave PAW code, using vdW-DF2, a nonlocal van der Waals functional, with spin. DFT starts from a learned potential's guess (PET-MAD or PET-OMat) where that lies near the starting structure, and from the starting structure too where the guess goes far. A few collinear magnetic orders are tried wherever a moment survives, and the relaxation keeps the starting symmetry unless such an order lowers it. All this is at 0 K, for perfectly ordered crystals, without zero-point energy, spin–orbit coupling or a Hubbard U. VASP gives the energies, forces and stresses, and our own optimiser moves the atoms and the cell, with the stress corrected for the finite cutoff."}, "structure": {"origin_choice": 2, "cell": {"a": 4.27, "c": 7.498}, "sites": [["Na", "2c", 0.25, 0.25, 0.3643], ["Al", "2a", 0.75, 0.25, 0], ["Ge", "2c", 0.25, 0.25, 0.7821]], "relaxed_in": "vdW-DF2", "starting_structure": "a measured one from the Crystallography Open Database", "before_relaxation": {"space_group": "P4/nmm", "origin_choice": 2, "cell": {"a": 4.164, "c": 7.427}, "sites": [["Na", "2c", 0.25, 0.25, 0.382], ["Al", "2a", 0.75, 0.25, 0], ["Ge", "2c", 0.25, 0.25, 0.783]]}}, "values": {"volume_Å3_per_atom": 22.79, "density_g_per_cm3": 2.98, "formation_energy_eV_per_atom": -0.257, "band_gap_eV": 0.0, "magnetic_order": "none"}, "measured": ["Measured at an unlisted temperature: a = 4.164 Å and c = 7.427 Å (Zeitschrift für Naturforschung B 34, 352, 1979; COD 7221266). The relaxed volume is 6.2% larger. In the measured cell, the relaxed fractional coordinates put every atom within 0.14 Å of its measured place. One Na atom's 4 nearest Na in the measured crystal lie at a mean of 3.43 Å, and in the relaxed one the same atoms lie at a mean of 3.64 Å. Either the calculation or the measurement may be at fault, since published coordinates are often much less sure than the cell."], "notes_on_the_results": {"notes": ["Relaxed NaAlGe: space group P4/nmm, 6 atoms in the primitive cell, 22.79 Å³ per atom, 2.98 g/cm³", "Neighbours: Na has 5 Ge (1 at 3.13 and 4 at 3.21 Å), 4 Al at 3.47 Å and 4 Na at 3.64 Å. Al has 4 Ge at 2.69 Å, 4 Al at 3.02 Å and 4 Na at 3.47 Å. Ge has 4 Al at 2.69 Å and 5 Na (1 at 3.13 and 4 at 3.21 Å).", "DFT ends in this structure both from the starting structure and from a learned potential's guess.", "Formation energy: −0.257 eV per atom, from bcc Na (space group Im-3m), fcc Al (space group Fm-3m) and Ge (space group Fd-3m).", "Magnetism: no moments survive from a start with parallel spins.", "Band gap (vdW-DF2): none, as the valence and conduction bands overlap, by at least 0.38 eV. The density of states at the Fermi level, averaged over about 0.1 eV, is 0.21 per eV per atom."]}, "run_times": {"this_calculation": ["VASP, vdW-DF2 single point, 3 runs (6 atoms): from 21 s (36 k-points, spin-polarised, light settings) to 52 s (384 k-points) on 16 vCPUs, summing to 95 s.", "The learned potential PET-OMat, finite-difference Hessian to precondition DFT's relaxation, 3 runs (6 atoms): 8 to 10 s each on 4 vCPUs (Intel Xeon), summing to 28 s.", "VASP, vdW-DF2 relaxation, 3 runs (6 atoms): from 65 s (75 k-points, 4 steps) to 2.1 min (150 k-points, 4 steps) on 16 vCPUs, summing to 4.8 min.", "VASP, vdW-DF2 single point with band energies (6 atoms, 384 k-points, bands at 389 k-points): 2.6 min on 16 vCPUs (Intel Xeon).", "Together these used 2.4 vCPU-hours."]}}